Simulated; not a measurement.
{"formula": "C11H11N3O", "space_group": "P2_1", "property": "orbital make-up of the electronic states", "method": {"name": "r²SCAN+rVV10, with Löwdin's projections of the states", "program": "our DFT code", "known_error": "In our tests on 61 crystals, our DFT code and VASP agreed within 0.05 eV on a centre and 1 point on a share nine times in ten, but another choice of orbitals often changes a share by 10 to 60% of itself, and typically moves a centre by 0.1 eV, or by 0.3 for an early metal's d and 0.7 for a metal's p."}, "notes": ["Our DFT code projects the states on free atoms' orbitals, made orthogonal by Löwdin's method, and our own script averages over energy, so counts and shares are approximate.", "A shell's centre is the mean energy of the middle 80% of its filled states, over all its element's atoms, and its marks are the means around their 10% and 90% points. Its count includes its share of the bonds, so a formally empty shell has one too.", "Energies are from the valence-band top, and states are counted down to −12 eV. A shell may have gaps between its marks, so its centre is a mean and needn't be a level. Weight in a distant band can pull a mark far out, and the centre too.", "The shares of the highest filled and the lowest empty state are means over any states that are degenerate with them. Those within 0.3 eV can differ, since a flatter band nearby can outweigh that state.", "The rest of the states lies in shells that aren't named, such as most elements' outer s, or in no orbital, as between the atoms.", "The remaining notes are on the crystal's structure and ground state.", "In a crystal of molecules, the gap in r²SCAN+rVV10 was typically 35 to 45% narrower than by G₀W₀ in our tests."], "caution": "Some of these results are doubtful; see the notes after them.", "values": {"filled_shells": {"C 2p": {"electrons_per_atom": 2.7, "centre_eV": -5.31, "lower_mark_eV": -9.6, "upper_mark_eV": -1.6}, "H 1s": {"electrons_per_atom": 0.6, "centre_eV": -6.42, "lower_mark_eV": -10.3, "upper_mark_eV": -3.5}, "O 2p": {"electrons_per_atom": 4.7, "centre_eV": -3.8, "lower_mark_eV": -7.3, "upper_mark_eV": -1.3}, "N 2p": {"electrons_per_atom": 3.4, "centre_eV": -5.51, "lower_mark_eV": -10.0, "upper_mark_eV": -1.0}}, "shares_within_0.3_eV_of_the_valence_band_top_percent": {"C 2p": 55, "N 2p": 39, "O 2p": 3, "the rest": 2}, "shares_within_0.3_eV_of_the_conduction_band_bottom_percent": {"C 2p": 53, "N 2p": 40, "H 1s": 2, "O 2p": 1, "the rest": 4}, "shares_of_the_highest_filled_state_percent": {"C 2p": 54, "N 2p": 40, "O 2p": 3, "the rest": 2}, "shares_of_the_lowest_empty_state_percent": {"C 2p": 51, "N 2p": 39, "H 1s": 3, "O 2p": 1, "the rest": 4}}, "structure": {"cell": {"a": 7.883, "b": 7.318, "c": 8.233, "beta": 94.74}, "sites": [["C", "2a", 0.0299, 0, 0.1927], ["C", "2a", 0.0615, 0.8327, 0.7661], ["C", "2a", 0.091, 0.3788, 0.3416], ["C", "2a", 0.0948, 0.653, 0.833], ["C", "2a", 0.1532, 0.2639, 0.4689], ["C", "2a", 0.1707, 0.5487, 0.3277], ["C", "2a", 0.2428, 0.6267, 0.9284], ["C", "2a", 0.2887, 0.3158, 0.5761], ["C", "2a", 0.3068, 0.6023, 0.4339], ["C", "2a", 0.3606, 0.7722, 0.9621], ["C", "2a", 0.3689, 0.4853, 0.5606], ["H", "2a", -0.0018, 0.3946, 0.8991], ["H", "2a", 0.0225, 0.9364, 0.3119], ["H", "2a", 0.092, 0.1347, 0.4901], ["H", "2a", 0.1602, 0.0482, 0.1872], ["H", "2a", 0.1221, 0.6408, 0.2321], ["H", "2a", 0.2754, 0.4946, 0.9817], ["H", "2a", 0.3317, 0.2262, 0.6756], ["H", "2a", 0.3876, 0.0493, 0.9169], ["H", "2a", 0.3635, 0.7359, 0.4207], ["H", "2a", 0.4494, 0.159, 0.3351], ["H", "2a", 0.4839, -0.0369, 0.2259], ["O", "2a", 0.5003, 0.7617, 0.0469], ["N", "2a", 0.1673, 0.9693, 0.8007], ["N", "2a", 0.3093, 0.9366, 0.8957], ["N", "2a", 0.5065, 0.5298, 0.6659]], "relaxed_in": "r²SCAN+rVV10", "starting_structure": "a measured one from the Crystallography Open Database"}, "ground_state": {"method": "r²SCAN+rVV10", "program": "our DFT code", "energy_above_hull_meV_per_atom": 193, "magnetic_order": "none"}, "notes_on_the_results": {"notes": ["What a shell has below the lowest energy that is counted, as in the 2s bands of N, O and F, is left out, so its count can be short. That limit may run through a band here, so the marks and centres of H 1s may depend on it.", "The remaining notes are on the crystal's structure and ground state.", "Its volume ends 7% smaller and its cell's c ends 8% shorter than in the measured structure from which it began. The calculation leaves out thermal and zero-point expansion."]}, "run_times": {"this_property": ["Our DFT code, r²SCAN+rVV10 single point with density of states (52 atoms, 48 k-points, 392-point k-mesh for the density of states): 1.8 min on 16 vCPUs (AMD EPYC)."]}}